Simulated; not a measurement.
{"formula": "MgCrBO4", "space_group": "Pnma", "property": "altermagnetism and spin splitting", "method": {"name": "r²SCAN+U (U = 1 eV on Cr)", "program": "dft", "known_error": "Its classing of a given order agreed with a second analysis for all 137 antiferromagnets in our tests, and r²SCAN overstated the largest splitting by 40% in the one metal that we set against photoemission (Yang et al., arXiv:2405.12575)."}, "notes": ["A mean splitting is over a k-mesh with points where symmetry allows no splitting, which in our tests made it typically 5% too low, and can hide most of a small one.", "The remaining notes are on the crystal's structure and ground state.", "In our tests on oxides, the gap in r²SCAN with a U missed measured ones by 0.5 eV on average, and was about as often too wide as too narrow.", "r²SCAN+U can choose the wrong magnetic order, or give one to a crystal that really has none."], "caution": "Some of these results are doubtful; see the notes after them.", "values": {"is_altermagnet": true, "largest_spin_moment_within_a_sphere_μB": 2.41, "wave_type": "d", "mean_splitting_in_the_top_1_eV_of_filled_states_eV": 0.01, "mean_splitting_in_the_bottom_1_eV_of_empty_states_eV": 0.012, "largest_splitting_in_those_filled_states_eV": 0.046, "is_clearly_below_other_sorts_of_order": false, "best_other_order_less_best_altermagnet_meV_per_magnetic_atom": -0.7}, "structure": {"cell": {"a": 9.939, "b": 5.792, "c": 4.424}, "sites": [["Mg", "4c", 0.2244, 0.25, 0.4886], ["Cr", "4a", 0, 0, 0], ["B", "4c", 0.4088, 0.25, 0.9162], ["O", "4c", 0.0509, 0.25, 0.7268], ["O", "4c", 0.4124, 0.25, 0.245], ["O", "8d", 0.1544, 0.5437, 0.2786]], "relaxed_in": "r²SCAN+U (U = 1 eV on Cr)", "starting_structure": "a guess, made by putting other elements into another crystal's structure, and relaxing or resizing it with learned potentials"}, "ground_state": {"method": "r²SCAN+U", "program": "dft", "energy_above_hull_meV_per_atom": 0, "magnetic_order": "antiferromagnetic"}, "notes_on_the_results": {"notes": ["These values belong to the calculated collinear order, which may well not be the real one, and another order would have others. With no atom moved, an order that alternates from cell to cell lies 0.7 meV per Cr lower than the order that the search found.", "In the calculated order, spins are opposed in all of the Cr–Cr pairs at 2.90 Å. The real crystal's pattern can be another.", "It is an altermagnet, of d-wave type. No translation or inversion takes one spin's atoms to the other's, but a twofold screw rotation does. So the two spins' bands are split, with a sign that changes across two surfaces through Γ. Of the orders that were searched, the best that isn't an altermagnet lies within 0.5 meV per Cr of it, which is too close to rank. An order that alternates from cell to cell is no altermagnet. For each of the 7 distinct ways to double the cell, the one that is most like this order was also run, with no atom moved from this order's own relaxed structure. The lowest of those, which alternates across the (001) planes, lies 0.7 meV per Cr lower. The energy that is given for the best other order counts the lowest of the doubled cells too.", "The splittings leave out spin–orbit coupling, and are between each band and the same band of the other spin at its k-point. The largest splitting found in the top 1 eV of the filled states is 0.046 eV, between −0.70 and −0.65 eV from the valence top, at a point near k = (0.17, 0.3, 0.21). Bands are paired in order of energy, which understates a splitting where they cross. Here k is in the reciprocal axes of the conventional cell."]}, "run_times": {"this_property": ["r²SCAN+U single point, 8 runs (spin-polarised): from 20 s (28 atoms, 96 k-points) to 50 s (56 atoms, 48 k-points) on 16 vCPUs, summing to 4.9 min."]}}